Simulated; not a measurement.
{"formula": "ZnP4", "space_group": "P4_12_12", "property": "point defect", "of": {"defect": "P vacancy", "site": ["P", "8b", 0.0122, 0.8988, 0.1251]}, "method": {"name": "DD-RSH-CAM supercell at one k-point, with the atoms held where r²SCAN left them after a search in PBEsol, and corrected for its size", "program": "VASP 6.6.1, with our DFT code for the band gap and the permittivities, and pydefect 0.10.1 for the correction"}, "notes": ["Only the nearest neighbours are listed, so longer bonds may be left out.", "The remaining notes are on the crystal's structure and ground state.", "The gap in r²SCAN is typically 20 to 30% too narrow, by our tests."], "caution": "Some of these results are doubtful; see the notes after them.", "structure": {"cell": {"a": 5.021, "c": 14.531}, "sites": [["Zn", "4a", 0.1969, 0.1969, 0], ["P", "8b", 0.0122, 0.8988, 0.1251], ["P", "8b", 0.0748, 0.6813, 0.799]], "relaxed_in": "r²SCAN", "starting_structure": "a calculated one from the Materials Project"}, "values": {"host_band_gap_eV": 1.5, "stable_charges": null, "transition_levels": [{"charges": "+1/-1", "above_valence_band_eV": null, "below_conduction_band_eV": null}]}, "ground_state": {"method": "r²SCAN", "program": "our DFT code", "energy_above_hull_meV_per_atom": 49, "magnetic_order": "none"}, "notes_on_the_results": {"notes": ["Charges from +3 to −1 were calculated, in a supercell of 80 atoms whose images lie 10.0 Å apart. There, at one mean-value k-point, away from Γ, VASP relaxed 16 defect structures with PBEsol, and then, with r²SCAN, the best at each charge that the defect held. A relaxation stops, often at its first step in the second functional, once it is predicted to gain under 4 meV more in the first or 8 meV in the second, and that gain is counted. One that runs out of steps may have up to 50 meV left. The size correction (after Kumagai and Oba) uses a static permittivity of 18 to 76 by axis. Of two sites it is on the one that is lowest at a charge of +1, by 0.20 eV in PBEsol. Its other charges were started only there, and on another site its levels may differ.", "VASP then ran DD-RSH-CAM on two of the defect's structures and on the perfect cell, with the atoms held. Those are the states that were stable in r²SCAN or might become so, and the hybrid hasn't tested any other charge. The valence-band top is the perfect cell's highest level, moved by r²SCAN's step from its k-point to the true top, and the gap of 1.5 eV is DD-RSH-CAM's by our DFT code. DD-RSH-CAM's share of exact exchange falls from 100% at short range to 8% at long range, which is the inverse of the crystal's electronic permittivity, and is half way between at 0.4 Å.", "As the Fermi level rises through the gap, the defect's charge seems to go from +1 to −1. (+1/−1) isn't settled: at a charge of 0, not every starting structure settled in the search for a distortion that traps its electron. Whatever that state's energy, the charges +1 and −1 cross 0.80 eV above the valence-band top and 0.69 eV below the conduction-band bottom, so the donor level is at least that deep. The charge of −1 may not be stable at all, since the state at a charge of 0 may lie lower.", "Counting from the valence-band top, the study from r²SCAN's energies, in HSE06's gap of 1.6 eV, has (+1/−1) unsettled at 0.80 eV.", "At a charge of +1, one P atom nearby moves 1.0 Å, to lie between two empty sites, and then has 3 P at 2.22 to 2.35 Å. At a charge of −1, its 2 nearest P (at first 2.19 Å away) move about 0.15 Å inwards, and its 2 nearest Zn (at first 2.54 Å away) move about 0.3 Å outwards.", "Not every starting structure settled in the search for a distortion that traps an electron at a charge of +1, so a lower state at a charge of 0 may have been missed.", "The study in r²SCAN has these doubts, which the hybrid hasn't tested. A separate search, for the crystal's doping limits, found this defect lower, with a formation energy at the valence-band top of 4.74 eV at a charge of −3, though perhaps on another site. So a stable charge or a level may be missing or wrong here."], "on_the_method": {"known_error": "This sort of defect wasn't checked systematically, but donors' levels deeper than 0.1 eV were 0.4 eV from measured ones on average, and anion vacancies' 0.2 eV."}}, "run_times": {"this_property": ["Our DFT code, r²SCAN DFPT permittivity and Born charges with their ground state (20 atoms, 72 k-points, further k-points of its own for the field's response): 30 s on 16 vCPUs (AMD EPYC).", "Our DFT code, RPA@r²SCAN dielectric matrix at one q-point with its ground state (20 atoms, 4 k-points, 1,528 empty bands, 150 eV screening cutoff): 70 s on 16 vCPUs (AMD EPYC).", "Our DFT code, DD-RSH-CAM single point (20 atoms, 50 k-points): 2.0 min on 16 vCPUs (AMD EPYC).", "Our DFT code, DD-RSH-CAM's screened stand-in single point with band energies (20 atoms, 50 k-points, bands at 4 k-points): 3.5 min on 16 vCPUs (AMD EPYC).", "Our DFT code, r²SCAN single point (20 atoms, 32 k-points): 12 s on 4 vCPUs (AMD EPYC).", "Our DFT code, HSE06 single point with band energies (20 atoms, 50 k-points, bands at 4 k-points): 4.1 min on 16 vCPUs (AMD EPYC).", "Our DFT code, r²SCAN single point with band energies (20 atoms, 50 k-points, bands at 4 k-points): 13 s on 4 vCPUs (AMD EPYC).", "Our DFT code, r²SCAN DFPT Γ-point phonons, permittivity and Born charges with their ground state (20 atoms, 72 k-points, further k-points of its own for the field's response): 92 s on 16 vCPUs (AMD EPYC).", "Our DFT code, r²SCAN DFPT Γ-point phonons with their ground state (20 atoms, 256 k-points): 2.6 min on 16 vCPUs (AMD EPYC).", "pydefect, finite-size charge corrections, 17 runs: 2 to 4 s each on 4 vCPUs (AMD EPYC), summing to 50 s.", "Its runs, timed or not, include those on the perfect crystal, and the semilocal search for the defect's structures."]}}